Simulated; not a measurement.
{"formula": "C12H16Br2CuN2O3", "space_group": "P-1", "property": "electric field gradients and quadrupole couplings", "method": {"name": "r²SCAN+rVV10", "program": "dft", "known_error": "In our tests on 74 crystals, none a known magnet or with a U, 83 quadrupole couplings lay typically 10% from the measured ones, but small ones can be far off, and in four salts with nearly degenerate d orbitals Fe's Mössbauer splittings were mostly 1.6 to 3 times too large."}, "notes": ["The gradients are for atoms at rest. Vzz is the tensor's principal value of largest size. A coupling is the size of eQVzz/h, for the isotope's tabulated quadrupole moment Q (Stone, IAEA, INDC(NDS)-0833, 2021). A site's number counts its element's sites in the structure's order.", "The gradients are those of the magnetic state, whose order, uneven filling of the orbitals or slight distortion can give a site a gradient or an asymmetry that the structure's symmetry forbids. Where it makes a site's atoms differ, the largest is given. An NQR line leaves out the hyperfine field of that order, which would split it.", "Our tests had no ²H, and no ¹⁴N in a molecule. Where water or a CH₃, NH₃ or NH₄ group turns, a measured coupling is an average, and can be far smaller.", "The remaining notes are on the crystal's structure and ground state.", "r²SCAN binds monovalent Cu in oxides too weakly against divalent Cu and the metal, by about 0.1 eV for each Cu atom in our test against measurement. So it makes Cu₂O unstable against CuO and Cu, though the real one is stable. r²SCAN binds monovalent Cu in halides too weakly against divalent Cu and the metal, by 0.3 to 0.5 eV for each Cu atom in our tests against measurement. So it makes the real CuCl, CuBr and CuI unstable, and halides with less Cu too stable.", "Without a U, the gap in r²SCAN+rVV10 of a compound with moments on an open d shell can be several times too narrow.", "r²SCAN+rVV10 can choose the wrong magnetic order, or give one to a crystal that really has none."], "caution": "Some of these results are doubtful; see the notes after them.", "structure": {"cell": {"a": 7.877, "b": 9.68, "c": 11.141, "alpha": 74.25, "beta": 71.51, "gamma": 76.37}, "sites": [["N", "2i", 0.0121, 0.4883, 0.257], ["N", "2i", 0.2024, 0.1932, 0.0453], ["H", "2i", 0.0465, 0.8426, 0.6284], ["H", "2i", 0.0989, 0.9303, 0.295], ["H", "2i", 0.0921, 0.958, 0.7536], ["H", "2i", 0.0988, 0.2402, 0.5215], ["H", "2i", 0.1831, 0.8403, 0.088], ["H", "2i", 0.2211, 0.6819, 0.3582], ["H", "2i", 0.2596, 0.5244, 0.6874], ["H", "2i", 0.3315, 0.3278, 0.8816], ["H", "2i", 0.3449, 0.3464, 0.5433], ["H", "2i", 0.3691, 0.2789, 0.2267], ["H", "2i", 0.37, 0.8839, 0.859], ["H", "2i", 0.3789, 0.574, 0.1067], ["H", "2i", 0.3563, 0.0791, 0.386], ["H", "2i", 0.4298, 0.472, 0.2527], ["H", "2i", 0.4516, 0.1325, 0.7527], ["H", "2i", 0.5012, 0.1628, 0.3907], ["Cu", "2i", 0.0929, 0.3501, 0.1412], ["C", "2i", 0.0502, 0.0379, 0.2426], ["C", "2i", 0.0672, 0.3163, 0.5843], ["C", "2i", 0.1103, 0.6414, 0.3479], ["C", "2i", 0.1459, 0.543, 0.2693], ["C", "2i", 0.1618, 0.0599, 0.1044], ["C", "2i", 0.1593, 0.4734, 0.6754], ["C", "2i", 0.2045, 0.3757, 0.5954], ["C", "2i", 0.2201, 0.9466, 0.0389], ["C", "2i", 0.3045, 0.2174, 0.9222], ["C", "2i", 0.3241, 0.9712, 0.9113], ["C", "2i", 0.3348, 0.4915, 0.1941], ["C", "2i", 0.3688, 0.1091, 0.8519], ["O", "2i", 0.0645, 0.1471, 0.2997], ["O", "2i", 0.3424, 0.3619, 0.1542], ["O", "2i", 0.4028, 0.1711, 0.3519], ["Br", "2i", 0.1911, 0.6207, 0.912], ["Br", "2i", 0.3117, 0.8374, 0.4898]], "relaxed_in": "r²SCAN+rVV10", "starting_structure": "a measured one from the Crystallography Open Database"}, "values": {"sites": {"N1": {"Vzz_1e21_V_per_m2": -5.4, "asymmetry": 0.02, "isotope": "14N", "quadrupole_coupling_size_MHz": 2.67, "highest_NQR_line_MHz": 2.02}, "N2": {"Vzz_1e21_V_per_m2": -5.47, "asymmetry": 0.05, "isotope": "14N", "quadrupole_coupling_size_MHz": 2.7, "highest_NQR_line_MHz": 2.06}, "H1": {"Vzz_1e21_V_per_m2": 3.26, "asymmetry": 0.17, "isotope": "2H", "quadrupole_coupling_size_MHz": 0.225, "highest_NQR_line_MHz": 0.179}, "H2": {"Vzz_1e21_V_per_m2": 2.65, "asymmetry": 0.06, "isotope": "2H", "quadrupole_coupling_size_MHz": 0.183, "highest_NQR_line_MHz": 0.14}, "H3": {"Vzz_1e21_V_per_m2": 2.6, "asymmetry": 0.08, "isotope": "2H", "quadrupole_coupling_size_MHz": 0.179, "highest_NQR_line_MHz": 0.138}, "H4": {"Vzz_1e21_V_per_m2": 2.79, "asymmetry": 0.02, "isotope": "2H", "quadrupole_coupling_size_MHz": 0.193, "highest_NQR_line_MHz": 0.146}, "H5": {"Vzz_1e21_V_per_m2": 2.85, "asymmetry": 0.06, "isotope": "2H", "quadrupole_coupling_size_MHz": 0.197, "highest_NQR_line_MHz": 0.151}, "H6": {"Vzz_1e21_V_per_m2": 2.73, "asymmetry": 0.06, "isotope": "2H", "quadrupole_coupling_size_MHz": 0.189, "highest_NQR_line_MHz": 0.145}, "H7": {"Vzz_1e21_V_per_m2": 2.78, "asymmetry": 0.08, "isotope": "2H", "quadrupole_coupling_size_MHz": 0.192, "highest_NQR_line_MHz": 0.148}, "H8": {"Vzz_1e21_V_per_m2": 2.75, "asymmetry": 0.08, "isotope": "2H", "quadrupole_coupling_size_MHz": 0.19, "highest_NQR_line_MHz": 0.146}, "H9": {"Vzz_1e21_V_per_m2": 2.78, "asymmetry": 0.06, "isotope": "2H", "quadrupole_coupling_size_MHz": 0.192, "highest_NQR_line_MHz": 0.147}, "H10": {"Vzz_1e21_V_per_m2": 2.35, "asymmetry": 0.2, "isotope": "2H", "quadrupole_coupling_size_MHz": 0.162, "highest_NQR_line_MHz": 0.13}, "H11": {"Vzz_1e21_V_per_m2": 2.78, "asymmetry": 0.02, "isotope": "2H", "quadrupole_coupling_size_MHz": 0.192, "highest_NQR_line_MHz": 0.145}, "H12": {"Vzz_1e21_V_per_m2": 2.62, "asymmetry": 0.08, "isotope": "2H", "quadrupole_coupling_size_MHz": 0.181, "highest_NQR_line_MHz": 0.139}, "H13": {"Vzz_1e21_V_per_m2": 3.74, "asymmetry": 0.11, "isotope": "2H", "quadrupole_coupling_size_MHz": 0.259, "highest_NQR_line_MHz": 0.201}, "H14": {"Vzz_1e21_V_per_m2": 2.66, "asymmetry": 0.09, "isotope": "2H", "quadrupole_coupling_size_MHz": 0.184, "highest_NQR_line_MHz": 0.142}, "H15": {"Vzz_1e21_V_per_m2": 2.74, "asymmetry": 0.06, "isotope": "2H", "quadrupole_coupling_size_MHz": 0.189, "highest_NQR_line_MHz": 0.145}, "H16": {"Vzz_1e21_V_per_m2": 3.62, "asymmetry": 0.13, "isotope": "2H", "quadrupole_coupling_size_MHz": 0.25, "highest_NQR_line_MHz": 0.196}, "Cu": {"Vzz_1e21_V_per_m2": -12.3, "asymmetry": 0.36, "Vzz_axis": "at 85° to its shortest bond (to N)", "isotope": "63Cu", "quadrupole_coupling_size_MHz": 65.2, "highest_NQR_line_MHz": 33.3}, "C1": {"Vzz_1e21_V_per_m2": 3.56, "asymmetry": 0.31}, "C2": {"Vzz_1e21_V_per_m2": 4.08, "asymmetry": 0.01}, "C3": {"Vzz_1e21_V_per_m2": 2.85, "asymmetry": 0.15}, "C4": {"Vzz_1e21_V_per_m2": 2.83, "asymmetry": 0.9}, "C5": {"Vzz_1e21_V_per_m2": 2.83, "asymmetry": 0.89}, "C6": {"Vzz_1e21_V_per_m2": 3.06, "asymmetry": 1.0}, "C7": {"Vzz_1e21_V_per_m2": 3.08, "asymmetry": 0.09}, "C8": {"Vzz_1e21_V_per_m2": 2.75, "asymmetry": 0.17}, "C9": {"Vzz_1e21_V_per_m2": 2.89, "asymmetry": 1.0}, "C10": {"Vzz_1e21_V_per_m2": 4.17, "asymmetry": 0.05}, "C11": {"Vzz_1e21_V_per_m2": 3.84, "asymmetry": 0.31}, "C12": {"Vzz_1e21_V_per_m2": 3.12, "asymmetry": 0.11}, "O1": {"Vzz_1e21_V_per_m2": -15.9, "asymmetry": 0.95, "isotope": "17O", "quadrupole_coupling_size_MHz": 9.86, "highest_NQR_line_MHz": 2.63}, "O2": {"Vzz_1e21_V_per_m2": 14.3, "asymmetry": 0.91, "isotope": "17O", "quadrupole_coupling_size_MHz": 8.87, "highest_NQR_line_MHz": 2.38}, "O3": {"Vzz_1e21_V_per_m2": -14.6, "asymmetry": 0.7, "isotope": "17O", "quadrupole_coupling_size_MHz": 9.04, "highest_NQR_line_MHz": 2.51}, "Br1": {"Vzz_1e21_V_per_m2": 24.6, "asymmetry": 0.24, "isotope": "79Br", "quadrupole_coupling_size_MHz": 184, "highest_NQR_line_MHz": 92.9}, "Br2": {"Vzz_1e21_V_per_m2": 2.75, "asymmetry": 0.5, "isotope": "79Br", "quadrupole_coupling_size_MHz": 20.5, "highest_NQR_line_MHz": 10.7}}}, "ground_state": {"method": "r²SCAN+rVV10", "program": "dft", "energy_above_hull_meV_per_atom": 206, "magnetic_order": "antiferromagnetic"}, "notes_on_the_results": {"notes": ["By Löwdin's projections, Cu's d orbitals hold 9.35 electrons, and dxy + dx²−y² − (dxz + dyz)/2 − dz² is −0.54, with z along the axis of Vzz. These counts move charge from anions to cations, so they compare only between sites with like neighbours, and to about 0.03 electron. A positive imbalance makes Vzz more positive, but uneven p orbitals, which aren't counted, often outweigh it.", "Where the asymmetry is near 1, Vzz's sign and axis say little."]}, "run_times": {"this_property": ["r²SCAN+rVV10 single point with electric field gradients (144 atoms, 32 k-points, spin-polarised): 7.7 min on 16 vCPUs (AMD EPYC).", "r²SCAN+rVV10 single point (144 atoms, 32 k-points, spin-polarised): 10 min on 16 vCPUs (AMD EPYC).", "Together these used 4.7 vCPU-hours."]}}